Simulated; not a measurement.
{"formula": "NaH3Se2O6", "space_group": "P2_1/c", "property": "electric field gradients and quadrupole couplings", "method": {"name": "r²SCAN", "program": "dft", "known_error": "In our tests on 74 crystals, 83 quadrupole couplings of various elements lay typically 10% from the measured ones, and within 25% four times in five, though small ones can be far off."}, "notes": ["The gradients are for atoms at rest. Vzz is the tensor's principal value of largest size. A coupling is the size of eQVzz/h, for the isotope's tabulated quadrupole moment Q (Stone, IAEA, INDC(NDS)-0833, 2021). A site's number counts its element's sites in the structure's order.", "Our tests had no ²H. Where water or a CH₃, NH₃ or NH₄ group turns, a measured coupling is an average, and can be far smaller.", "The remaining notes are on the crystal's structure and ground state.", "The gap in r²SCAN is typically 20 to 30% too narrow, by our tests."], "caution": "Some of these results are doubtful; see the notes after them.", "values": {"sites": {"Na": {"Vzz_1e21_V_per_m2": -1.39, "asymmetry": 0.92, "Vzz_axis": "towards a neighbouring O", "isotope": "23Na", "quadrupole_coupling_size_MHz": 3.51, "highest_NQR_line_MHz": 1.99}, "H1": {"Vzz_1e21_V_per_m2": 0.59, "asymmetry": 0.22, "isotope": "2H", "quadrupole_coupling_size_MHz": 0.041, "highest_NQR_line_MHz": 0.033}, "H2": {"Vzz_1e21_V_per_m2": 2.35, "asymmetry": 0.13, "isotope": "2H", "quadrupole_coupling_size_MHz": 0.162, "highest_NQR_line_MHz": 0.127}, "Se": {"Vzz_1e21_V_per_m2": -37.0, "asymmetry": 0.28}, "O1": {"Vzz_1e21_V_per_m2": -12.7, "asymmetry": 0.97, "isotope": "17O", "quadrupole_coupling_size_MHz": 7.84, "highest_NQR_line_MHz": 2.08}, "O2": {"Vzz_1e21_V_per_m2": 13.8, "asymmetry": 0.3, "isotope": "17O", "quadrupole_coupling_size_MHz": 8.53, "highest_NQR_line_MHz": 2.51}, "O3": {"Vzz_1e21_V_per_m2": 14.7, "asymmetry": 0.13, "isotope": "17O", "quadrupole_coupling_size_MHz": 9.1, "highest_NQR_line_MHz": 2.72}}}, "structure": {"cell": {"a": 4.338, "b": 6.266, "c": 11.144, "beta": 109.01}, "sites": [["Na", "2a", 0, 0, 0], ["H", "2c", 0, 0, 0.5], ["H", "4e", 0.1904, 0.0628, 0.8099], ["Se", "4e", 0.3067, 0.6378, 0.8476], ["O", "4e", 0.0264, 0.1835, 0.7946], ["O", "4e", 0.1108, 0.6485, 0.9588], ["O", "4e", 0.4555, 0.6161, 0.361]], "relaxed_in": "r²SCAN", "starting_structure": "a calculated one from the Materials Project"}, "ground_state": {"method": "r²SCAN", "program": "dft", "energy_above_hull_meV_per_atom": 28, "magnetic_order": "none"}, "notes_on_the_results": {"notes": ["Where the asymmetry is near 1, Vzz's sign and axis say little.", "The remaining notes are on the crystal's structure and ground state.", "The crystal lies 28 meV per atom above another structure of this formula, one from the Materials Project in space group Pc."]}, "run_times": {"this_property": ["r²SCAN single point with electric field gradients (24 atoms, 144 k-points): 7 s on 16 vCPUs (AMD EPYC)."]}}